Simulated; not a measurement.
{"series": "v_W in monolayer WSe₂", "what_changes": "the biaxial strain", "about": "These values are gathered from the members' own records, and the series may have further members that aren't given here. A pair of members is compared in the methods that have both. The methods disagree on it if two put it in opposite orders, each by more than any stated margin, and it's otherwise too close to tell if one is within that margin. Signs are counted likewise. A percentage is null where the mean size is within the margin. Agreement between methods doesn't show that they're right.", "quantities": [{"quantity": "the neutral defect's formation energy, with every element from its own phase, in eV", "methods_and_checks": ["Plane-wave DFT, of single defects or pairs in free-standing monolayers, in cells of 72 to 252 sites at Γ, with no spin–orbit coupling. Each charge's lowest shape and spin was searched for, and charged cells are corrected to a lone defect. HSE06, r²SCAN+rVV10 and rev-vdW-DF2 are relaxed on their own lattices. The screened hybrid, whose exact exchange follows the sheet's screening, is a single point on HSE06's structure. X_Y is X on a site of Y, v a vacancy, ad an adatom and i an interstitial. The levels missed their lab check, by about 15% of the gap against 12 that were measured on substrates, and ordered those no better than chance. HSE06's type of doping was right in 24 of 26 cases. No formation energy was checked against a measurement."], "members": [{"member": "-2%", "note": "At the charge 0, r²SCAN+rVV10 has another shape or spin than HSE06, and rev-vdW-DF2 starts from that.", "HSE06": 6.2, "r²SCAN+rVV10": 5.59, "rev-vdW-DF2": 5.2}, {"member": "0%", "HSE06": 6.1, "r²SCAN+rVV10": 5.49, "rev-vdW-DF2": 5.16}, {"member": "+2%", "HSE06": 5.74, "r²SCAN+rVV10": 5.18, "rev-vdW-DF2": 4.91}, {"member": "+4%", "HSE06": 5.19, "r²SCAN+rVV10": 4.7, "rev-vdW-DF2": 4.49}], "agreement": {"margin": 0.1, "all methods": {"on_each_member's_sign": {"agree": 4, "disagree": 0}, "on_each_pair's_order": {"agree": 5, "disagree": 0, "too_close_to_tell": 1}}, "r²SCAN+rVV10 against HSE06": {"on_each_member's_sign": {"agree": 4, "disagree": 0}, "on_each_pair's_order": {"agree": 5, "disagree": 0, "too_close_to_tell": 1}, "mean_difference": -0.568, "mean_absolute_difference_as_percent_of_the_mean_size": 9.8, "mean_absolute_difference_in_changes_between_members_as_percent_of_their_mean_size": 12.1}, "rev-vdW-DF2 against HSE06": {"on_each_member's_sign": {"agree": 4, "disagree": 0}, "on_each_pair's_order": {"agree": 5, "disagree": 0, "too_close_to_tell": 1}, "mean_difference": -0.867, "mean_absolute_difference_as_percent_of_the_mean_size": 14.9, "mean_absolute_difference_in_changes_between_members_as_percent_of_their_mean_size": 29.8}}}, {"quantity": "the (+1/0) level, in eV above the middle of each method's own gap", "methods_and_checks": ["Plane-wave DFT, of single defects or pairs in free-standing monolayers, in cells of 72 to 252 sites at Γ, with no spin–orbit coupling. Each charge's lowest shape and spin was searched for, and charged cells are corrected to a lone defect. HSE06, r²SCAN+rVV10 and rev-vdW-DF2 are relaxed on their own lattices. The screened hybrid, whose exact exchange follows the sheet's screening, is a single point on HSE06's structure. X_Y is X on a site of Y, v a vacancy, ad an adatom and i an interstitial. The levels missed their lab check, by about 15% of the gap against 12 that were measured on substrates, and ordered those no better than chance. HSE06's type of doping was right in 24 of 26 cases. No formation energy was checked against a measurement."], "members": [{"member": "-2%", "note": "HSE06's gap is 2.15 eV. At the charge +1, r²SCAN+rVV10 has another shape or spin than HSE06, and rev-vdW-DF2 starts from that. At the charge 0, r²SCAN+rVV10 has another shape or spin than HSE06, and rev-vdW-DF2 starts from that.", "HSE06": -0.95, "screened hybrid": -0.95, "r²SCAN+rVV10": -0.89, "rev-vdW-DF2": -0.84}, {"member": "0%", "note": "HSE06's gap is 2.08 eV. At the charge +1, r²SCAN+rVV10 has another shape or spin than HSE06, and rev-vdW-DF2 starts from that.", "HSE06": -0.91, "screened hybrid": -0.92, "r²SCAN+rVV10": -0.88, "rev-vdW-DF2": -0.89}, {"member": "+2%", "note": "HSE06's gap is 1.79 eV.", "HSE06": -0.82, "screened hybrid": -0.81, "r²SCAN+rVV10": -0.78, "rev-vdW-DF2": -0.79}, {"member": "+4%", "note": "HSE06's gap is 1.49 eV.", "HSE06": -0.75, "screened hybrid": -0.76, "r²SCAN+rVV10": -0.77, "rev-vdW-DF2": -0.76}], "agreement": {"margin": 0.1, "all methods": {"on_each_member's_sign": {"agree": 4, "disagree": 0}, "on_each_pair's_order": {"agree": 1, "disagree": 0, "too_close_to_tell": 5}}, "screened hybrid against HSE06": {"on_each_member's_sign": {"agree": 4, "disagree": 0}, "on_each_pair's_order": {"agree": 3, "disagree": 0, "too_close_to_tell": 3}, "mean_difference": -0.0025, "mean_absolute_difference_as_percent_of_the_mean_size": 0.9, "mean_absolute_difference_in_changes_between_members_as_percent_of_their_mean_size": 10.1}, "r²SCAN+rVV10 against HSE06": {"on_each_member's_sign": {"agree": 4, "disagree": 0}, "on_each_pair's_order": {"agree": 3, "disagree": 0, "too_close_to_tell": 3}, "mean_difference": 0.0275, "mean_absolute_difference_as_percent_of_the_mean_size": 4.4, "mean_absolute_difference_in_changes_between_members_as_percent_of_their_mean_size": 36.2}, "rev-vdW-DF2 against HSE06": {"on_each_member's_sign": {"agree": 4, "disagree": 0}, "on_each_pair's_order": {"agree": 1, "disagree": 0, "too_close_to_tell": 5}, "mean_difference": 0.0375, "mean_absolute_difference_as_percent_of_the_mean_size": 5.0, "mean_absolute_difference_in_changes_between_members_as_percent_of_their_mean_size": 53.6}}}, {"quantity": "the (0/-1) level, in eV above the middle of each method's own gap", "methods_and_checks": ["Plane-wave DFT, of single defects or pairs in free-standing monolayers, in cells of 72 to 252 sites at Γ, with no spin–orbit coupling. Each charge's lowest shape and spin was searched for, and charged cells are corrected to a lone defect. HSE06, r²SCAN+rVV10 and rev-vdW-DF2 are relaxed on their own lattices. The screened hybrid, whose exact exchange follows the sheet's screening, is a single point on HSE06's structure. X_Y is X on a site of Y, v a vacancy, ad an adatom and i an interstitial. The levels missed their lab check, by about 15% of the gap against 12 that were measured on substrates, and ordered those no better than chance. HSE06's type of doping was right in 24 of 26 cases. No formation energy was checked against a measurement."], "members": [{"member": "-2%", "note": "HSE06's gap is 2.15 eV. At the charge 0, r²SCAN+rVV10 has another shape or spin than HSE06, and rev-vdW-DF2 starts from that. At the charge -1, r²SCAN+rVV10 has another shape or spin than HSE06, and rev-vdW-DF2 starts from that.", "HSE06": 0.05, "screened hybrid": 0.09, "r²SCAN+rVV10": 0.12, "rev-vdW-DF2": 0.28}, {"member": "0%", "note": "HSE06's gap is 2.08 eV. At the charge -1, r²SCAN+rVV10 has another shape or spin than HSE06, and rev-vdW-DF2 starts from that.", "HSE06": 0.07, "screened hybrid": 0.09, "r²SCAN+rVV10": 0.1, "rev-vdW-DF2": 0.12}, {"member": "+2%", "note": "HSE06's gap is 1.79 eV.", "HSE06": 0.17, "screened hybrid": 0.18, "r²SCAN+rVV10": 0.19, "rev-vdW-DF2": 0.22}, {"member": "+4%", "note": "HSE06's gap is 1.49 eV.", "HSE06": 0.24, "screened hybrid": 0.24, "r²SCAN+rVV10": 0.22, "rev-vdW-DF2": 0.27}], "agreement": {"margin": 0.1, "all methods": {"on_each_member's_sign": {"agree": 2, "disagree": 0, "too_close_to_tell": 2}, "on_each_pair's_order": {"agree": 1, "disagree": 0, "too_close_to_tell": 5}}, "screened hybrid against HSE06": {"on_each_member's_sign": {"agree": 2, "disagree": 0, "too_close_to_tell": 2}, "on_each_pair's_order": {"agree": 2, "disagree": 0, "too_close_to_tell": 4}, "mean_difference": 0.0175, "mean_absolute_difference_as_percent_of_the_mean_size": 13.2, "mean_absolute_difference_in_changes_between_members_as_percent_of_their_mean_size": 19.4}, "r²SCAN+rVV10 against HSE06": {"on_each_member's_sign": {"agree": 2, "disagree": 0, "too_close_to_tell": 2}, "on_each_pair's_order": {"agree": 1, "disagree": 0, "too_close_to_tell": 5}, "mean_difference": 0.025, "mean_absolute_difference_as_percent_of_the_mean_size": 26.4, "mean_absolute_difference_in_changes_between_members_as_percent_of_their_mean_size": 41.8}, "rev-vdW-DF2 against HSE06": {"on_each_member's_sign": {"agree": 2, "disagree": 0, "too_close_to_tell": 2}, "on_each_pair's_order": {"agree": 1, "disagree": 0, "too_close_to_tell": 5}, "mean_difference": 0.09, "mean_absolute_difference_as_percent_of_the_mean_size": 67.9, "mean_absolute_difference_in_changes_between_members_as_percent_of_their_mean_size": 89.6}}}]}